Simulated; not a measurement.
{"formula": "C17H15ClO3S", "space_group": "P-1", "property": "Bader charges", "method": {"name": "r²SCAN+rVV10, with Bader's analysis of the density", "program": "our DFT code", "known_error": "In our tests on over 100 crystals, our DFT code's and VASP's mean charges of an element differed by 0.01 e in the median, and by about 0.3 e at most, in perchlorates, where our DFT code's match a calculation with all the electrons."}, "notes": ["Sites are numbered by element in the order of the structure's list, and are given only where an element's atoms differ by 0.05 e or more.", "A Bader charge is not an oxidation state: in a salt it's usually smaller, and in an alloy it also counts how the atoms share the space.", "Our own script averages the atoms' charges, and gives any maximum of the density on a bond between two like atoms of a non-metal or metalloid to those atoms.", "The remaining notes are on the crystal's structure and ground state.", "In a crystal of molecules, the gap in r²SCAN+rVV10 was typically 35 to 45% narrower than by G₀W₀ in our tests."], "values": {"mean_charges_e": {"C": 0.03, "H": 0.06, "O": -1.3, "S": 2.7, "Cl": -0.27}, "charges_of_unlike_sites_e": {"C1": 0.49, "C2": 0.0, "C3": -0.18, "C4": 0.43, "C5": 0.01, "C6": 0.0, "C7": 0.07, "C8": -0.02, "C9": -0.22, "C10": -0.02, "C11": 0.04, "C12": 0.02, "C13": 0.03, "C14": -0.02, "C15": -0.03, "C16": -0.04, "C17": -0.01, "H1": 0.07, "H2": 0.04, "H3": 0.08, "H4": 0.08, "H5": 0.06, "H6": 0.04, "H7": 0.05, "H8": 0.03, "H9": 0.04, "H10": 0.09, "H11": 0.1, "H12": 0.03, "H13": 0.07, "H14": 0.07, "H15": 0.07, "O1": -1.38, "O2": -1.15, "O3": -1.37}, "mean_basin_volumes_Å3": {"C": 10.1, "H": 6.4, "O": 16.9, "S": 6.7, "Cl": 29.9}}, "structure": {"cell": {"a": 8.025, "b": 9.449, "c": 9.973, "alpha": 77.75, "beta": 77.6, "gamma": 78.43}, "sites": [["C", "2i", 0.0285, 0.2857, 0.397], ["C", "2i", 0.0798, 0.5702, 0.6328], ["C", "2i", 0.0983, 0.1752, 0.3223], ["C", "2i", 0.1745, 0.1136, 0.534], ["C", "2i", 0.1944, 0.0606, 0.4099], ["C", "2i", 0.2284, 0.108, 0.7748], ["C", "2i", 0.2478, 0.041, 0.6485], ["C", "2i", 0.2469, 0.3847, 0.9651], ["C", "2i", 0.2681, 0.2477, 0.0499], ["C", "2i", 0.2869, 0.5838, 0.2023], ["C", "2i", 0.2932, 0.9231, 0.3969], ["C", "2i", 0.3462, 0.9038, 0.6338], ["C", "2i", 0.3674, 0.8489, 0.5108], ["C", "2i", 0.391, 0.4398, 0.8835], ["C", "2i", 0.4247, 0.7772, 0.0258], ["C", "2i", 0.4324, 0.166, 0.0552], ["C", "2i", 0.4434, 0.6404, 0.1135], ["H", "2i", 0.0123, 0.4821, 0.6289], ["H", "2i", 0.1106, 0.1885, 0.7864], ["H", "2i", 0.1147, 0.5542, 0.7349], ["H", "2i", 0.1189, 0.4477, 0.9625], ["H", "2i", 0.1983, 0.5626, 0.5548], ["H", "2i", 0.1798, 0.6101, 0.145], ["H", "2i", 0.222, 0.0252, 0.8692], ["H", "2i", 0.2444, 0.6359, 0.2949], ["H", "2i", 0.3378, 0.1643, 0.7667], ["H", "2i", 0.3111, 0.877, 0.3033], ["H", "2i", 0.2962, 0.8395, 0.0228], ["H", "2i", 0.313, 0.4654, 0.2376], ["H", "2i", 0.3741, 0.5472, 0.818], ["H", "2i", 0.4072, 0.839, 0.719], ["H", "2i", 0.448, 0.0588, 0.1209], ["O", "2i", 0.0669, 0.7281, 0.8866], ["O", "2i", 0.073, 0.2496, 0.5257], ["O", "2i", 0.1103, 0.0211, 0.1384], ["S", "2i", 0.0857, 0.1738, 0.1505], ["Cl", "2i", 0.4967, 0.6781, 0.4997]], "relaxed_in": "r²SCAN+rVV10", "starting_structure": "a measured one from the Crystallography Open Database"}, "ground_state": {"method": "r²SCAN+rVV10", "program": "our DFT code", "energy_above_hull_meV_per_atom": 207, "magnetic_order": "none"}, "notes_on_the_results": {"notes": ["The remaining notes are on the crystal's structure and ground state.", "Its volume ends 5% smaller than in the measured structure from which it began. The calculation leaves out thermal and zero-point expansion."]}, "run_times": {"this_property": ["Our DFT code, r²SCAN+rVV10 single point with Bader charges (74 atoms, 60 k-points): 86 s on 16 vCPUs (Intel Xeon)."]}}